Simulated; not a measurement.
{"material": "amorphous SiO₂/largely crystalline HfO₂ with an oxide layer of 50% Ga and 50% Zr", "family": "dipole layers between amorphous silica and largely crystalline hafnia", "design": {"dopant": "Zr", "codopant": "Ga", "share": 50}, "added_cations_1e14_per_cm2": {"Ga": 3.63, "Zr": 3.63}, "method": "Learned potentials made this structure. NEP89 quenched the two films, and PET-MAD relaxed them, and then, with every mass set to 25 u, melted the middle of the stack at 5000 K, held it at 3200 K for 4.5 ps, cooled it to 1400 K in 9 ps and then to 100 K, and relaxed it. r²SCAN at 500 eV (PAW, Γ point, dipole correction) then relaxed it for up to 12 steps, towards 0.12 eV/Å. Atoms tagged 0 stayed where the potentials put them, and those tagged 2 moved as one body. The undoped stacks' and crystalline oxides' values were calculated beforehand in the DFT code, with the same PAW files. A threshold shift is the vacuum step of a blank, which is the same stack with a layer of HfO₂, less this stack's.", "check_against_measurements": "This method missed its check: for six elements, differences between mean shifts were 0.32 V off, where 0.25 was allowed and predicting no change gives 0.44. That supports a large change's direction, and not its size. The other quantities are unchecked. No measured shift was compared for Ga. No measured shift was compared for Zr.", "limits": "There is no silicon channel, gate metal or fixed charge, and the layer was put at the interface by hand. The potentials have no explicit long-range electrostatics. PET-MAD's energies favour large dipoles more than r²SCAN's do, so it probably exaggerates differences between layers. The slab's free faces can set its gap. The melt's height is fixed by an assumed volume for each oxide, which the added thickness mostly repeats.", "note": "This is one small glass. Its step scatters from glass to glass by 0.6 to 1.2 V, depending on the layer, so only the mean of many is a prediction. A state's shares are as the DFT code divides it among the atoms, and another division would give other shares.", "zero_of_the_shifts": "The blank only adds HfO₂ to HfO₂, which should shift nothing, yet its vacuum step lies 0.26 ± 0.05 V from that of the stack with no layer, for an unknown cause. So the zero of these shifts is unsure by about that much, and those from the blank were mostly more negative than the measured ones.", "threshold_shift_of_all_cells_V": {"mean": 0.006, "standard_error": 0.062, "cells": 125, "mean_from_the_stack_with_no_layer": 0.278}, "r2SCAN": {"vacuum_step_hafnia_less_silica_eV": -1.618, "slab_gap_eV": 4.236, "highest_filled_state_shares": {"O": 0.96, "Si": 0.0, "Hf": 0.04, "Zr": 0.0, "Ga": 0.0}, "lowest_empty_state_shares": {"O": 0.53, "Si": 0.02, "Hf": 0.05, "Zr": 0.09, "Ga": 0.3}, "threshold_shift_V": 0.327, "largest_force_left_eV_per_angstrom": 0.094, "dopants": {"Ga": {"effective_coordination_number": 4.1, "oxygen_bond_angstrom": 1.875, "share_of_its_oxygens_on_Si": 0.25, "share_of_its_oxygens_on_Hf": 0.5}, "Zr": {"effective_coordination_number": 5.31, "oxygen_bond_angstrom": 2.1, "share_of_its_oxygens_on_Si": 0.27, "share_of_its_oxygens_on_Hf": 0.64}}, "Si_O_Si_bridges": 44, "oxygens_on_one_Si": 8, "O_O_bonds": 0}, "structure_from_the_learned_potentials": {"cell_angstrom": [10.5, 10.5, 29.0], "elements": "O Si O Si O O O Si Si Si Si O O O O O O O Si O O O O O O O O Si Si O O O Si Si Si Si O O O O O Si O Si Si O O Si O O O Si Si Si O O Si O O O O O O O O O O Si Si O O Si O O O Hf Hf O O O O Hf Hf O O Hf O O O Hf Hf O Hf O O O O O O Hf Hf Hf O Hf Hf O O O O O O O O O Hf Hf Hf O O O O Hf Hf O O O Hf O O Hf O Hf Hf O Hf O O O O Hf O O O O Zr O O O O O Zr O O O O O O Zr O Ga Ga O O Ga Ga Zr", "tags": "0001110010001000011100110010001011000011000011100001111111001111101111101221112211222212211111211122221112111111111222212222221111212121221222221111111111111111111111", "positions_angstrom": [[5.39, 8.342, 5.836], [2.246, 3.444, 5.919], [2.34, 6.485, 7.904], [3.606, 9.004, 10.879], [9.079, 5.196, 10.697], [5.507, 6.713, 12.887], [1.194, 2.421, 5.202], [0.856, 8.887, 6.418], [7.744, 4.452, 10.128], [4.861, 2.137, 6.534], [2.404, 6.354, 6.274], [0.125, 1.775, 7.527], [9.497, 9.736, 10.489], [1.341, 10.381, 5.98], [5.27, 7.155, 8.151], [6.27, 3.005, 6.546], [5.158, 4.375, 8.394], [3.192, 3.806, 9.835], [2.072, 1.157, 11.057], [5.94, 2.077, 18.116], [3.773, 2.955, 5.627], [7.704, 4.504, 8.43], [6.354, 8.937, 13.797], [3.954, 4.764, 12.113], [3.962, 6.274, 5.906], [1.108, 8.76, 8.015], [2.495, 8.092, 10.114], [6.443, 4.4, 7.399], [5.823, 9.786, 6.449], [7.312, 9.922, 5.86], [7.176, 0.449, 9.982], [1.628, 7.661, 5.679], [5.525, 5.199, 12.3], [6.752, 1.729, 10.861], [0.986, 2.712, 8.507], [5.941, 8.342, 9.007], [6.418, 5.698, 6.407], [5.719, 9.681, 8.078], [3.256, 0.084, 10.749], [0.042, 8.527, 12.575], [4.353, 1.982, 8.085], [0.433, 1.247, 6.023], [5.031, 0.62, 5.976], [8.786, 10.09, 6.413], [10.106, 9.981, 11.974], [5.066, 8.59, 10.325], [3.795, 8.711, 12.465], [1.553, 7.498, 8.917], [9.752, 8.802, 6.15], [9.444, 0.815, 5.561], [1.853, 4.984, 5.584], [2.734, 3.985, 11.375], [0.134, 5.13, 10.22], [4.896, 8.106, 13.479], [0.926, 0.399, 11.875], [2.534, 2.465, 11.934], [6.515, 3.246, 14.638], [5.356, 2.437, 10.385], [0.121, 3.906, 9.154], [8.699, 10.322, 8.028], [7.514, 8.365, 9.39], [6.442, 5.118, 10.933], [6.19, 4.296, 13.467], [0.4, 6.6, 9.591], [1.517, 1.701, 9.644], [2.088, 3.343, 7.518], [1.308, 4.806, 11.338], [8.243, 9.851, 9.489], [4.51, 3.136, 9.198], [7.853, 2.904, 10.595], [4.17, 8.023, 14.904], [5.295, 6.881, 6.549], [3.379, 0.457, 19.277], [7.654, 0.556, 23.794], [7.326, 9.306, 21.981], [4.668, 5.751, 19.695], [4.564, 2.224, 19.707], [5.92, 7.45, 20.141], [10.095, 0.561, 23.743], [4.798, 9.312, 21.784], [0.926, 9.283, 18.095], [9.407, 2.449, 16.097], [0.964, 4.056, 22.269], [2.403, 4.055, 23.796], [4.845, 7.561, 23.743], [8.8, 5.806, 23.369], [8.65, 4.197, 19.529], [7.654, 4.056, 23.798], [2.077, 2.306, 21.982], [9.798, 2.3, 19.666], [7.265, 7.533, 18.491], [0.107, 0.667, 16.403], [7.086, 3.924, 18.102], [8.621, 0.503, 19.688], [2.404, 0.555, 23.796], [2.949, 0.767, 16.189], [6.203, 5.747, 18.291], [0.63, 0.621, 20.067], [7.326, 2.308, 21.982], [3.549, 5.806, 23.37], [3.55, 9.305, 23.369], [6.214, 4.058, 22.271], [8.685, 7.646, 19.994], [9.822, 5.894, 19.634], [9.911, 9.383, 19.663], [2.076, 9.306, 21.981], [5.91, 3.921, 20.014], [3.268, 5.762, 18.157], [0.765, 5.758, 18.027], [0.346, 7.739, 15.818], [0.665, 4.124, 20.136], [5.756, 0.596, 20.233], [5.612, 1.861, 14.534], [3.387, 4.018, 20.062], [2.057, 4.116, 18.587], [0.963, 0.556, 22.27], [8.8, 2.307, 23.371], [10.095, 4.061, 23.74], [10.049, 2.313, 21.785], [8.063, 2.695, 14.472], [7.655, 7.556, 23.795], [0.964, 7.556, 22.268], [8.8, 9.306, 23.37], [2.404, 7.555, 23.794], [10.048, 9.315, 21.784], [10.048, 5.815, 21.784], [4.613, 9.332, 19.689], [7.963, 0.809, 16.042], [0.705, 2.515, 18.143], [2.146, 7.497, 18.476], [2.076, 5.805, 21.981], [7.361, 0.425, 17.931], [6.214, 7.556, 22.27], [3.359, 2.658, 17.885], [6.213, 0.556, 22.269], [5.989, 3.667, 16.139], [7.327, 5.805, 21.983], [10.095, 7.561, 23.74], [0.739, 7.539, 20.048], [3.549, 2.305, 23.371], [4.799, 2.312, 21.787], [4.844, 4.06, 23.742], [4.845, 0.558, 23.742], [4.798, 5.815, 21.786], [1.838, 0.774, 17.788], [9.056, 0.258, 12.916], [8.782, 9.157, 14.947], [8.779, 6.538, 14.563], [3.396, 7.567, 20.01], [6.622, 1.216, 12.359], [7.433, 0.443, 14.014], [8.742, 9.233, 17.837], [6.506, 7.73, 16.47], [8.537, 2.239, 17.979], [3.705, 8.661, 17.78], [8.452, 4.283, 16.606], [6.273, 9.306, 18.562], [4.681, 1.74, 16.357], [5.586, 10.481, 16.488], [10.046, 9.388, 16.48], [4.896, 8.752, 16.389], [8.872, 6.434, 17.828], [0.26, 3.945, 15.684], [10.038, 7.929, 14.146], [7.453, 7.815, 14.946], [9.902, 5.646, 16.228]]}, "structure_after_r2SCAN": {"cell_angstrom": [10.5, 10.5, 29.0], "elements": "O Si O Si O O O Si Si Si Si O O O O O O O Si O O O O O O O O Si Si O O O Si Si Si Si O O O O O Si O Si Si O O Si O O O Si Si Si O O Si O O O O O O O O O O Si Si O O Si O O O Hf Hf O O O O Hf Hf O O Hf O O O Hf Hf O Hf O O O O O O Hf Hf Hf O Hf Hf O O O O O O O O O Hf Hf Hf O O O O Hf Hf O O O Hf O O Hf O Hf Hf O Hf O O O O Hf O O O O Zr O O O O O Zr O O O O O O Zr O Ga Ga O O Ga Ga Zr", "tags": "0001110010001000011100110010001011000011000011100001111111001111101111101221112211222212211111211122221112111111111222212222221111212121221222221111111111111111111111", "positions_angstrom": [[5.39, 8.342, 5.836], [2.246, 3.444, 5.919], [2.34, 6.485, 7.904], [3.589, 9.007, 10.845], [9.064, 5.193, 10.693], [5.43, 6.655, 12.899], [1.194, 2.421, 5.202], [0.856, 8.887, 6.418], [7.73, 4.447, 10.128], [4.861, 2.137, 6.534], [2.404, 6.354, 6.274], [0.125, 1.775, 7.527], [9.482, 9.722, 10.494], [1.341, 10.381, 5.98], [5.27, 7.155, 8.151], [6.27, 3.005, 6.546], [5.158, 4.375, 8.394], [3.162, 3.77, 9.824], [2.024, 1.123, 11.063], [5.546, 1.942, 18.05], [3.773, 2.955, 5.627], [7.704, 4.504, 8.43], [6.158, 8.901, 13.776], [3.897, 4.744, 12.082], [3.962, 6.274, 5.906], [1.108, 8.76, 8.015], [2.493, 8.082, 10.098], [6.443, 4.4, 7.399], [5.823, 9.786, 6.449], [7.312, 9.922, 5.86], [7.17, 0.443, 9.973], [1.628, 7.661, 5.679], [5.467, 5.151, 12.28], [6.737, 1.727, 10.838], [0.986, 2.712, 8.507], [5.941, 8.342, 9.007], [6.418, 5.698, 6.407], [5.719, 9.681, 8.078], [3.234, 0.084, 10.733], [-0.076, 8.453, 12.598], [4.353, 1.982, 8.085], [0.433, 1.247, 6.023], [5.031, 0.62, 5.976], [8.786, 10.09, 6.413], [10.063, 9.93, 11.998], [5.062, 8.601, 10.324], [3.689, 8.662, 12.42], [1.553, 7.498, 8.917], [9.752, 8.802, 6.15], [9.444, 0.815, 5.561], [1.853, 4.984, 5.584], [2.687, 3.948, 11.358], [0.116, 5.129, 10.212], [4.744, 8.035, 13.448], [0.905, 0.323, 11.891], [2.481, 2.437, 11.94], [6.264, 3.1, 14.591], [5.347, 2.448, 10.378], [0.121, 3.906, 9.154], [8.699, 10.322, 8.028], [7.511, 8.36, 9.389], [6.426, 5.105, 10.941], [6.065, 4.198, 13.435], [0.396, 6.598, 9.588], [1.476, 1.689, 9.657], [2.088, 3.343, 7.518], [1.275, 4.784, 11.335], [8.24, 9.846, 9.485], [4.5, 3.136, 9.191], [7.845, 2.897, 10.591], [3.96, 7.903, 14.833], [5.295, 6.881, 6.549], [2.974, 0.303, 19.211], [7.184, 0.403, 23.741], [6.856, 9.153, 21.928], [4.254, 5.604, 19.632], [4.154, 2.076, 19.636], [5.487, 7.303, 20.083], [9.625, 0.408, 23.69], [4.328, 9.159, 21.731], [0.573, 9.148, 18.062], [9.127, 2.32, 16.122], [0.494, 3.902, 22.216], [1.934, 3.901, 23.743], [4.375, 7.407, 23.69], [8.33, 5.653, 23.316], [8.244, 4.053, 19.479], [7.184, 3.902, 23.745], [1.607, 2.152, 21.929], [9.388, 2.14, 19.621], [6.87, 7.384, 18.447], [-0.212, 0.51, 16.366], [6.7, 3.782, 18.044], [8.208, 0.342, 19.651], [1.934, 0.402, 23.742], [2.621, 0.622, 16.116], [5.801, 5.604, 18.23], [0.208, 0.475, 20.029], [6.856, 2.154, 21.929], [3.079, 5.652, 23.318], [3.08, 9.151, 23.316], [5.744, 3.904, 22.218], [8.264, 7.495, 19.952], [9.409, 5.749, 19.579], [9.511, 9.234, 19.62], [1.606, 9.153, 21.928], [5.488, 3.775, 19.952], [2.871, 5.61, 18.101], [0.372, 5.61, 17.989], [0.063, 7.585, 15.823], [0.247, 3.964, 20.079], [5.322, 0.451, 20.177], [5.335, 1.739, 14.459], [2.965, 3.863, 20.003], [1.649, 3.966, 18.53], [0.493, 0.403, 22.217], [8.33, 2.153, 23.318], [9.625, 3.908, 23.687], [9.579, 2.16, 21.732], [7.816, 2.541, 14.477], [7.185, 7.402, 23.742], [0.494, 7.403, 22.214], [8.33, 9.152, 23.317], [1.934, 7.401, 23.741], [9.578, 9.162, 21.731], [9.578, 5.662, 21.731], [4.216, 9.182, 19.627], [7.651, 0.651, 16.004], [0.288, 2.366, 18.073], [1.749, 7.352, 18.418], [1.606, 5.651, 21.928], [6.99, 0.276, 17.868], [5.744, 7.403, 22.217], [2.952, 2.512, 17.815], [5.743, 0.402, 22.216], [5.703, 3.537, 16.075], [6.857, 5.652, 21.93], [9.625, 7.408, 23.687], [0.317, 7.39, 19.988], [3.079, 2.152, 23.318], [4.329, 2.158, 21.734], [4.374, 3.907, 23.689], [4.375, 0.404, 23.689], [4.328, 5.661, 21.733], [1.492, 0.652, 17.702], [8.996, 0.191, 12.938], [8.558, 9.038, 14.897], [8.518, 6.444, 14.503], [2.969, 7.43, 19.954], [6.567, 1.209, 12.329], [7.304, 0.342, 13.954], [8.389, 9.094, 17.786], [6.228, 7.642, 16.414], [8.142, 2.078, 17.95], [3.352, 8.489, 17.708], [8.151, 4.131, 16.606], [5.895, 9.162, 18.521], [4.336, 1.616, 16.25], [5.232, 10.367, 16.457], [9.738, 9.234, 16.474], [4.584, 8.632, 16.356], [8.487, 6.301, 17.775], [-0.046, 3.823, 15.675], [9.818, 7.818, 14.12], [7.202, 7.723, 14.907], [9.563, 5.512, 16.189]]}, "run_times": ["melt and quench of 2 cells with the learned potential PET-MAD, 64 runs (166 atoms): 2,154 to 4,766 s each on 4 vCPUs (AMD EPYC, Intel Xeon).", "r²SCAN relaxation, 128 runs (166 atoms): 99 to 749 s each on 16 vCPUs (AMD EPYC, Intel Xeon).", "HSE06 single point, 4 runs (166 atoms): 464 to 892 s each on 16 vCPUs (AMD EPYC, Intel Xeon)."]}